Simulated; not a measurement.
{"formula": "La2Cu2Ga3", "space_group": "C2/m", "property": "electric field gradients and quadrupole couplings", "method": {"name": "r²SCAN", "program": "dft", "known_error": "In our tests on 74 crystals, 83 quadrupole couplings of various elements lay typically 10% from the measured ones, and within 25% four times in five, though small ones can be far off."}, "notes": ["The gradients are for atoms at rest. Vzz is the tensor's principal value of largest size. A coupling is the size of eQVzz/h, for the isotope's tabulated quadrupole moment Q (Stone, IAEA, INDC(NDS)-0833, 2021). A site's number counts its element's sites in the structure's order."], "caution": "Some of these results are doubtful; see the notes after them.", "values": {"sites": {"La": {"Vzz_1e21_V_per_m2": 6.47, "asymmetry": 0.58, "isotope": "139La", "quadrupole_coupling_size_MHz": 32.2, "highest_NQR_line_MHz": 6.66}, "Cu": {"Vzz_1e21_V_per_m2": -1.51, "asymmetry": 0.3, "Vzz_axis": "along b", "isotope": "63Cu", "quadrupole_coupling_size_MHz": 8.02, "highest_NQR_line_MHz": 4.07}, "Ga1": {"Vzz_1e21_V_per_m2": -5.5, "asymmetry": 0.83, "isotope": "69Ga", "quadrupole_coupling_size_MHz": 22.7, "highest_NQR_line_MHz": 12.6}, "Ga2": {"Vzz_1e21_V_per_m2": -4.6, "asymmetry": 0.08, "isotope": "69Ga", "quadrupole_coupling_size_MHz": 19.0, "highest_NQR_line_MHz": 9.53}}}, "structure": {"cell": {"a": 10.532, "b": 4.436, "c": 6.552, "beta": 111.67}, "sites": [["La", "4i", 0.3449, 0, 0.2197], ["Cu", "4i", 0.3493, 0, 0.7191], ["Ga", "2a", 0, 0, 0], ["Ga", "4i", 0.0975, 0, 0.4204]], "relaxed_in": "r²SCAN", "starting_structure": "a calculated one from the Alexandria database"}, "ground_state": {"method": "r²SCAN", "program": "dft", "energy_above_hull_meV_per_atom": 122, "magnetic_order": "none"}, "notes_on_the_results": {"notes": ["By Löwdin's projections, Cu's d orbitals hold 9.70 electrons, and dxy + dx²−y² − (dxz + dyz)/2 − dz² is +0.01, with z along the axis of Vzz. These counts move charge from anions to cations, so they compare only between sites with like neighbours, and to about 0.03 electron. A positive imbalance makes Vzz more positive, but uneven p orbitals, which aren't counted, often outweigh it.", "At La, Ga1 and Ga2, a coarser mesh of k-points may change the gradient by up to a quarter, or by 0.04 × 10²¹ V/m² where it is small.", "Where the asymmetry is near 1, Vzz's sign and axis say little."]}, "run_times": {"this_property": ["r²SCAN single point with electric field gradients, 2 runs (7 atoms): 28 s (1,470 k-points) and 76 s (3,159 k-points) on 16 vCPUs (Intel Xeon).", "r²SCAN single point (7 atoms, 672 k-points): 21 s on 16 vCPUs (Intel Xeon).", "Together these used 33 vCPU-minutes."]}}